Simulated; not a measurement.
{"formula": "CaIrAl5", "space_group": "P4/mmm", "property": "Bader charges", "method": {"name": "r²SCAN, with Bader's analysis of the density", "program": "our DFT code", "known_error": "In our tests on over 100 crystals, our DFT code's and VASP's mean charges of an element differed by 0.01 e in the median, and by about 0.3 e at most, in perchlorates, where our DFT code's match a calculation with all the electrons."}, "notes": ["Sites are numbered by element in the order of the structure's list, and are given only where an element's atoms differ by 0.05 e or more.", "A Bader charge is not an oxidation state: in a salt it's usually smaller, and in an alloy it also counts how the atoms share the space.", "Our own script averages the atoms' charges, and gives any maximum of the density on a bond between two like atoms of a non-metal or metalloid to those atoms.", "Electrons between the atoms, as in an electride, count as an atom's unless the density has a maximum there.", "The values leave out spin–orbit coupling."], "values": {"mean_charges_e": {"Ca": 1.17, "Ir": -5.1, "Al": 0.79}, "charges_of_unlike_sites_e": {"Al1": -0.71, "Al2": 1.16}, "mean_basin_volumes_Å3": {"Ca": 12.5, "Ir": 42.2, "Al": 14.5}}, "structure": {"cell": {"a": 4.307, "c": 6.855}, "sites": [["Ca", "1a", 0, 0, 0], ["Ir", "1b", 0, 0, 0.5], ["Al", "1c", 0.5, 0.5, 0], ["Al", "4i", 0, 0.5, 0.3051]], "relaxed_in": "r²SCAN", "starting_structure": "a calculated one from the Alexandria database"}, "ground_state": {"method": "r²SCAN", "program": "our DFT code", "energy_above_hull_meV_per_atom": 72, "magnetic_order": "none"}, "run_times": {"this_property": ["Our DFT code, r²SCAN single point with Bader charges (7 atoms, 640 k-points): 10 s on 4 vCPUs (AMD EPYC)."]}}